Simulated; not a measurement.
{"formula": "La2In", "space_group": "P-6m2", "property": "phonon-limited electrical resistivity", "method": {"name": "An attempt at harmonic phonons and their coupling to each spin's electrons by linear response in PBEsol, without spin–orbit coupling", "program": "dft", "known_error": "It leaves out magnons and disorder of the spins, and in our tests it gave 0.24 to 0.79 times the measured resistivities of seven magnets that are ordered at 300 K, and Fe's current a polarisation of 21%, against 77% measured in a film (arXiv:2412.20531)."}, "notes": ["It's in PBEsol since we don't run r²SCAN's linear response on magnets."], "caution": "The crystal's structure or ground state is in some doubt; see the notes after the results.", "values": {"resistivity_300K_microohm_cm": null}, "structure": {"cell": {"a": 5.706, "c": 7.082}, "sites": [["La", "1a", 0, 0, 0], ["La", "1d", "1/3", "2/3", 0.5], ["La", "2i", "2/3", "1/3", 0.2278], ["In", "1b", 0, 0, 0.5], ["In", "1c", "1/3", "2/3", 0]], "relaxed_in": "r²SCAN", "starting_structure": "a calculated one from the Materials Project"}, "ground_state": {"method": "r²SCAN", "program": "dft", "energy_above_hull_meV_per_atom": 7, "magnetic_order": "antiferromagnetic"}, "notes_on_the_results": {"notes": ["No value is given. PBEsol loses its moments, so the response would be of another state than the ground state's. Either state may be the real one.", "The remaining notes are on the crystal's structure and ground state.", "The crystal's relaxation began in space group P6_3/mmc with 6 atoms in the primitive cell, and didn't keep that symmetry.", "DFT often gives a metal weak moments that the real one lacks, so this one's may not be real."]}, "run_times": {"this_property": ["PBEsol single point, 3 runs (12 atoms): from 13 s (32 k-points, spin-polarised) to 34 s (324 k-points, spin-polarised) on 4 vCPUs (AMD EPYC), summing to 62 s.", "PBEsol relaxation, 2 runs (12 atoms, 147 k-points, 4 steps): 25 to 32 s each on 4 vCPUs (AMD EPYC).", "Together these used 7.9 vCPU-minutes."]}}